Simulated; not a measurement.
{"material": "amorphous In₀.₅Y₀.₅O₁.₂₉N₀.₁₄ on GaN", "family": "amorphous insulators on GaN and silicon carbide", "design": {"channel": "GaN", "host": "In", "guest": "Y", "share": 0.5, "nitrogen": 0.1}, "what": "one cell of amorphous In₀.₅Y₀.₅O₁.₂₉N₀.₁₄", "formula": "In22Y22N6O57", "method": "Quenched from the melt with the learned potential PET-MAD, which also gave the vibrations, and relaxed with its cell in r²SCAN (our DFT code). The gap with vibrations is from one snapshot, so its difference from the gap at rest is noisy. A gap is at Γ. It passes over one filled level for every 20 anions, and up to as many empty ones that are spread over fewer than ten atoms. The optical permittivity is from r²SCAN in VASP.", "check_against_measurements": {"summary": "Barriers for holes were compared with 18 photoemission values from three groups, mostly of simple oxides on GaN. A change of insulator within one group's values was 0.63 eV off, against 1.03 eV for predicting no change, but among the metal oxides alone it was hardly better than predicting no change. Barriers for electrons failed the same check (1.6 eV off, no better than no change), and oxynitrides, the interface's own dipole and the other properties are unchecked.", "properties": {"barrier for holes": {"bar": "missed, with an error in a change of 0.63 eV, where 0.5 was allowed and predicting no change gives 1.03", "least_change_taken_as_resolved": "0.65 eV"}}, "failed": {"barrier for electrons": "an error in a change of 1.63 eV, against a bar of 0.50 and 1.60 for predicting no change"}}, "known_limit": "Against 12 measured cases on GaN and SiC, ten of this method's conduction edges were within about 0.8 eV, as often high as low. MgO's was about 3 eV too low, and that of an oxide of Al and Ti 1.5 eV too high. So a change in the barrier for electrons between insulators was no better than predicting none.", "caveats": ["By our own rule, a cell is partly crystallised if its cations' strongest Bragg peak is over half a perfect crystal's. Glassy ones have 0.15 to 0.4 of it, and some lie between.", "The hybrid's gaps of these glasses can miss those of real films by about 2 eV either way. Silica's is 9.9 eV against a measured 8.9 (Afanas'ev and Stesmans, 2000), and MgO's barriers on GaN are 2.3 eV for holes and 0.1 for electrons, against a measured 1.2 and 2.8 (Supardan and colleagues, 2019)."], "quench_ps": 13.8, "partly_crystallised": false, "density_g_cm3": 5.679, "optical_permittivity_zz": 4.252, "gap_ev": {"r2scan": 2.165, "hse06": 3.058, "dielectric_dependent_pbe0": 3.656, "dielectric_dependent_pbe0_with_vibrations": 3.566}, "cations": {"In": {"anions_around": 4.864, "median_bond_angstrom": 2.14}, "Y": {"anions_around": 6.227, "median_bond_angstrom": 2.303}}, "largest_force_left_ev_angstrom": 0.038, "structure_from_learned_potential": {"lattice_angstrom": [[11.722, 0.0, 0.0], [0.0, 11.722, 0.0], [0.0, 0.0, 11.722]], "sites_fractional": [["O", 0.6594, 0.9136, 0.0996], ["Y", 0.1754, 0.4586, 0.7891], ["Y", 0.9852, 0.9149, 0.0096], ["O", 0.2713, 0.6957, 0.1642], ["In", 0.7188, 0.2924, 0.6196], ["In", 0.2573, 0.5151, 0.5244], ["In", 0.8502, 0.0931, 0.8127], ["In", 0.8409, 0.2302, 0.0679], ["In", 0.8798, 0.3786, 0.8179], ["In", 0.1041, 0.4194, 0.0627], ["O", 0.1184, 0.8777, 0.593], ["O", 0.1958, 0.5585, 0.353], ["O", 0.9753, 0.6946, 0.4019], ["O", 0.3149, 0.4206, 0.6659], ["O", 0.956, 0.0997, 0.6565], ["O", 0.0105, 0.6905, 0.8014], ["O", 0.6122, 0.3294, 0.3637], ["In", 0.8457, 0.5146, 0.2262], ["O", 0.7499, 0.5796, 0.3568], ["O", 0.9416, 0.9328, 0.1894], ["O", 0.0221, 0.5217, 0.1881], ["O", 0.3199, 0.5579, 0.8972], ["O", 0.0572, 0.7432, 0.0629], ["In", 0.5448, 0.0602, 0.0954], ["O", 0.2801, 0.8031, 0.8932], ["O", 0.4099, 0.5732, 0.4557], ["O", 0.0506, 0.3125, 0.7753], ["O", 0.2442, 0.0836, 0.8379], ["O", 0.0545, 0.9173, 0.8181], ["N", 0.7499, 0.2479, 0.7922], ["O", 0.7923, 0.5394, 0.8485], ["O", 0.2398, 0.0927, 0.2683], ["Y", 0.589, 0.5096, 0.4175], ["Y", 0.6883, 0.6169, 0.6916], ["Y", 0.1038, 0.1853, 0.9403], ["Y", 0.7668, 0.9772, 0.2433], ["O", 0.881, 0.3961, 0.6283], ["N", 0.4442, 0.2895, 0.8361], ["O", 0.6644, 0.2019, 0.0459], ["Y", 0.6624, 0.8723, 0.9052], ["O", 0.3968, 0.9548, 0.1044], ["In", 0.2155, 0.6699, 0.9996], ["Y", 0.3294, 0.9226, 0.2774], ["O", 0.6178, 0.6806, 0.5229], ["O", 0.5539, 0.033, 0.9111], ["O", 0.1089, 0.2593, 0.1512], ["O", 0.1359, 0.5926, 0.6374], ["Y", 0.7809, 0.7408, 0.4391], ["In", 0.4882, 0.4035, 0.7003], ["O", 0.0944, 0.5458, 0.9409], ["Y", 0.8095, 0.2712, 0.3514], ["In", 0.5952, 0.2061, 0.8804], ["In", 0.805, 0.0226, 0.5751], ["O", 0.7732, 0.6107, 0.0916], ["O", 0.2151, 0.3354, 0.9386], ["Y", 0.585, 0.3293, 0.1726], ["Y", 0.4416, 0.6952, 0.827], ["O", 0.1404, 0.0271, 0.0513], ["In", 0.3835, 0.3968, 0.9748], ["O", 0.0544, 0.1962, 0.3995], ["O", 0.288, 0.4338, 0.1397], ["Y", 0.0967, 0.6954, 0.2457], ["Y", 0.5844, 0.7434, 0.1859], ["O", 0.9413, 0.3615, 0.9888], ["N", 0.7332, 0.1627, 0.4957], ["O", 0.5589, 0.7164, 0.9913], ["Y", 0.9248, 0.6359, 0.9634], ["In", 0.6488, 0.5597, 0.9652], ["O", 0.5524, 0.4281, 0.0209], ["O", 0.3997, 0.0307, 0.4254], ["In", 0.122, 0.0261, 0.697], ["O", 0.6315, 0.4477, 0.5989], ["N", 0.9277, 0.1046, 0.9695], ["O", 0.8426, 0.8073, 0.9298], ["In", 0.9008, 0.8164, 0.7503], ["In", 0.2876, 0.967, 0.9675], ["Y", 0.0316, 0.2594, 0.5863], ["In", 0.2542, 0.1475, 0.4405], ["In", 0.3527, 0.567, 0.2608], ["In", 0.0315, 0.8615, 0.4452], ["O", 0.6872, 0.8264, 0.3118], ["O", 0.5263, 0.5468, 0.2375], ["O", 0.2903, 0.3083, 0.3629], ["Y", 0.1024, 0.3818, 0.3306], ["In", 0.3471, 0.1972, 0.7156], ["O", 0.7721, 0.3583, 0.1836], ["O", 0.1086, 0.411, 0.5156], ["Y", 0.0529, 0.0809, 0.2316], ["O", 0.3515, 0.7316, 0.6616], ["N", 0.7758, 0.9462, 0.735], ["O", 0.8672, 0.9244, 0.4402], ["O", 0.6029, 0.7642, 0.7643], ["In", 0.2912, 0.2492, 0.1931], ["Y", 0.4525, 0.7513, 0.5056], ["O", 0.1509, 0.8714, 0.3195], ["O", 0.5475, 0.5419, 0.7999], ["O", 0.8714, 0.1494, 0.2306], ["Y", 0.1694, 0.7582, 0.7253], ["O", 0.437, 0.2242, 0.1045], ["O", 0.9221, 0.4188, 0.379], ["Y", 0.5445, 0.1602, 0.4321], ["Y", 0.97, 0.546, 0.5382], ["O", 0.4429, 0.7792, 0.3188], ["O", 0.8502, 0.6871, 0.6152], ["O", 0.4916, 0.2362, 0.6016], ["O", 0.6118, 0.1067, 0.2606], ["N", 0.2072, 0.1596, 0.6114]]}, "structure_after_r2scan": {"lattice_angstrom": [[11.736, 0.257, 0.101], [0.257, 11.554, -0.021], [0.101, -0.021, 11.818]], "sites_fractional": [["O", 0.6707, 0.9113, 0.0997], ["Y", 0.1857, 0.4524, 0.7852], ["Y", 0.9894, 0.9141, 0.0119], ["O", 0.2562, 0.7312, 0.1699], ["In", 0.7367, 0.3118, 0.6261], ["In", 0.2613, 0.4854, 0.5018], ["In", 0.8496, 0.0978, 0.8148], ["In", 0.8441, 0.228, 0.067], ["In", 0.8905, 0.38, 0.8225], ["In", 0.109, 0.4268, 0.0622], ["O", 0.1069, 0.8655, 0.6054], ["O", 0.1888, 0.5773, 0.3453], ["O", 0.9709, 0.6965, 0.4108], ["O", 0.3175, 0.3888, 0.6498], ["O", 0.9557, 0.1036, 0.6598], ["O", 0.0006, 0.6669, 0.7635], ["O", 0.6259, 0.3347, 0.3651], ["In", 0.8369, 0.5186, 0.2189], ["O", 0.7141, 0.6165, 0.3121], ["O", 0.9448, 0.912, 0.1938], ["O", 0.0152, 0.5313, 0.1836], ["O", 0.3274, 0.5552, 0.8742], ["O", 0.0574, 0.7368, 0.0516], ["In", 0.546, 0.0588, 0.0949], ["O", 0.2813, 0.7975, 0.9067], ["O", 0.4055, 0.5731, 0.4616], ["O", 0.0582, 0.314, 0.7713], ["O", 0.238, 0.0808, 0.8458], ["O", 0.0595, 0.9002, 0.8238], ["N", 0.7538, 0.2603, 0.7974], ["O", 0.795, 0.5412, 0.8467], ["O", 0.2575, 0.0882, 0.3017], ["Y", 0.5812, 0.5172, 0.4081], ["Y", 0.688, 0.6192, 0.6849], ["Y", 0.1073, 0.1884, 0.9533], ["Y", 0.7715, 0.9792, 0.24], ["O", 0.8827, 0.4162, 0.6367], ["N", 0.4467, 0.2844, 0.822], ["O", 0.6688, 0.1921, 0.0495], ["Y", 0.6683, 0.8753, 0.9057], ["O", 0.398, 0.9631, 0.1074], ["In", 0.2261, 0.6551, 0.0091], ["Y", 0.3222, 0.888, 0.2631], ["O", 0.6154, 0.68, 0.5204], ["O", 0.5577, 0.0383, 0.9141], ["O", 0.1226, 0.2685, 0.1632], ["O", 0.1685, 0.5859, 0.6389], ["Y", 0.7731, 0.7461, 0.4345], ["In", 0.4776, 0.4231, 0.7116], ["O", 0.0991, 0.5472, 0.9297], ["Y", 0.8299, 0.272, 0.352], ["In", 0.6, 0.2175, 0.8879], ["In", 0.808, 0.0291, 0.579], ["O", 0.7739, 0.6135, 0.0797], ["O", 0.2211, 0.3326, 0.9403], ["Y", 0.5859, 0.3303, 0.1765], ["Y", 0.4475, 0.7065, 0.8352], ["O", 0.1413, 0.0257, 0.0694], ["In", 0.3848, 0.3917, 0.9786], ["O", 0.0169, 0.2169, 0.3944], ["O", 0.2785, 0.4941, 0.106], ["Y", 0.0772, 0.713, 0.2393], ["Y", 0.6118, 0.739, 0.1877], ["O", 0.9552, 0.3558, 0.991], ["N", 0.7439, 0.1785, 0.504], ["O", 0.5613, 0.7162, 0.997], ["Y", 0.927, 0.6357, 0.9528], ["In", 0.6503, 0.5542, 0.9616], ["O", 0.5632, 0.4095, 0.0025], ["O", 0.3719, 0.9196, 0.4408], ["In", 0.1171, 0.0203, 0.7088], ["O", 0.6137, 0.443, 0.5944], ["N", 0.9341, 0.1039, 0.964], ["O", 0.8518, 0.8106, 0.9253], ["In", 0.9036, 0.8196, 0.746], ["In", 0.2881, 0.9647, 0.974], ["Y", 0.0386, 0.2589, 0.5808], ["In", 0.2979, 0.08, 0.4757], ["In", 0.3482, 0.5857, 0.2576], ["In", 0.0277, 0.8593, 0.4566], ["O", 0.6746, 0.8526, 0.3238], ["O", 0.5074, 0.5017, 0.2344], ["O", 0.2754, 0.3478, 0.3629], ["Y", 0.0849, 0.4032, 0.3299], ["In", 0.3406, 0.1961, 0.7102], ["O", 0.7746, 0.357, 0.1795], ["O", 0.0941, 0.4215, 0.5135], ["Y", 0.0611, 0.0725, 0.2491], ["O", 0.3604, 0.7492, 0.6747], ["N", 0.7767, 0.9539, 0.7371], ["O", 0.8637, 0.931, 0.4397], ["O", 0.6106, 0.7673, 0.7702], ["In", 0.2943, 0.2437, 0.2234], ["Y", 0.4407, 0.7563, 0.5074], ["O", 0.1342, 0.8916, 0.3228], ["O", 0.5546, 0.5486, 0.8001], ["O", 0.8779, 0.1405, 0.2245], ["Y", 0.18, 0.7485, 0.7348], ["O", 0.4253, 0.2453, 0.1086], ["O", 0.8986, 0.441, 0.3715], ["Y", 0.5709, 0.1734, 0.4303], ["Y", 0.9858, 0.5753, 0.5789], ["O", 0.4512, 0.7403, 0.2955], ["O", 0.8366, 0.7047, 0.6104], ["O", 0.4394, 0.1539, 0.556], ["O", 0.5983, 0.1132, 0.2596], ["N", 0.2004, 0.1425, 0.6122]]}, "run_times": ["r²SCAN and HSE06 on the channel's crystal in our DFT code (4 atoms): 11 s on 16 vCPUs (Intel Xeon).", "melt, quench and vibrations of the glass with PET-MAD, 6 runs (107 atoms): 1,765 to 1,894 s each on 4 vCPUs (AMD EPYC).", "r²SCAN relaxation of the glass in our DFT code, 6 runs (107 atoms): 150 to 512 s each on 16 vCPUs (AMD EPYC, Intel Xeon).", "levels of the glass in our DFT code, once with HSE06 and twice with dielectric-dependent PBE0, 6 runs (107 atoms): 291 to 744 s each on 16 vCPUs (AMD EPYC, Intel Xeon).", "melt and quench of the insulator on the channel with PET-MAD, 10 runs (293 atoms): 664 to 1,502 s each on 16 vCPUs (AMD EPYC, Intel Xeon).", "r²SCAN relaxation of the stack in our DFT code, 10 runs (383 atoms): 499 to 1,535 s each on 16 vCPUs (Intel Xeon)."]}